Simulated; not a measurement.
{"material": "amorphous Zr₄₇Al₂₉Ta₂₄ oxide", "nominal_atomic_percent": {"Al": 9.75, "O": 66.39, "Ta": 8.07, "Zr": 15.8}, "how_its_cells_were_made": "The learned potential PET-MAD-S 1.6 cooled 6 melts of about 101 atoms (starting temperature 3500 to 4300 K) at 77 to 94 K/ps, with its pressure corrected to DFT's, to 45% of their starting temperature, and then to 300 K in a few ps. VASP, in r²SCAN+rVV10 without spin, then relaxed each glass's atoms and volume at 0 K. Springs kept the hot anions from pairing. So fast a quench leaves more disorder than a real glass has, and the composition may really crystallise or unmix.", "cell": "Number 1 of 6. One cell's values scatter about the glass's.", "atoms_in_the_cell": {"Al": 10, "O": 67, "Ta": 8, "Zr": 16}, "structure": {"method": "A learned potential's quench, last relaxed in r²SCAN+rVV10 by our DFT code.", "cubic_cell_side_angstrom": 10.732, "positions_angstrom": {"Al": [[7.08, 10.5, 10.73], [8.29, 2.33, 0.3], [9.97, 10.71, 0.71], [2.35, 1.01, 3.37], [4.09, 3.01, 7.49], [7.88, 9.67, 2.86], [9.82, 1.62, 3.12], [4.62, 10.01, 2.07], [3.04, 8.38, 9.05], [6.26, 2.08, 3.09]], "O": [[2.5, 2.54, 10.46], [10.31, 4.56, 5.46], [4.8, 8.23, 9.16], [3.49, 1.47, 8.04], [10.25, 4.74, 0.83], [2.96, 10.73, 2.08], [5.48, 10.26, 0.56], [6.98, 9.37, 4.54], [7.87, 4.03, 10.38], [9.93, 0.49, 6.2], [1.81, 7.85, 10.21], [2.79, 7.49, 7.55], [2.8, 4.09, 8.11], [5.91, 10.71, 6.55], [7.44, 7.29, 7.72], [4.5, 8.77, 3.51], [6.98, 2.55, 1.53], [1.74, 9.87, 7.01], [8.03, 6.15, 4.9], [5.74, 3.38, 8.1], [4.97, 8.36, 6.21], [1.56, 2.44, 6.04], [10.41, 7.14, 4.99], [8.75, 0.3, 3.7], [10.08, 7.49, 0.07], [7.7, 5.61, 2.46], [9.08, 5.86, 8.84], [2.92, 10.06, 9.66], [0.64, 9.44, 4.72], [6.63, 8.54, 2.1], [0.67, 1.19, 3.83], [0.73, 6.09, 7.05], [10.03, 8.05, 7.47], [2.92, 0.27, 4.9], [1.0, 5.26, 9.79], [7.79, 4.69, 7.05], [5.39, 0.52, 3.19], [8.11, 9.92, 7.56], [5.3, 6.39, 1.95], [7.99, 1.79, 7.12], [2.82, 5.2, 3.25], [2.9, 4.94, 5.77], [10.71, 6.31, 2.6], [3.06, 2.58, 3.4], [5.48, 3.74, 3.1], [3.85, 8.47, 1.16], [5.09, 5.89, 7.52], [4.97, 4.56, 10.39], [0.94, 0.38, 0.07], [10.72, 3.78, 8.0], [2.61, 7.46, 4.93], [0.68, 1.11, 8.12], [7.15, 8.97, 9.79], [9.69, 2.45, 9.76], [2.63, 5.81, 0.89], [1.62, 7.86, 2.2], [9.23, 3.22, 3.45], [0.06, 9.68, 1.93], [9.67, 10.05, 9.74], [8.27, 10.24, 1.23], [6.79, 6.37, 10.46], [5.0, 6.15, 4.55], [6.98, 1.95, 4.7], [8.86, 8.21, 3.16], [9.62, 1.61, 1.37], [4.69, 3.1, 5.8], [7.64, 1.13, 9.86]], "Ta": [[3.87, 4.01, 4.16], [1.12, 4.26, 6.62], [10.71, 8.24, 3.37], [9.93, 4.36, 9.7], [3.96, 6.64, 6.21], [0.74, 6.36, 0.72], [2.15, 1.05, 9.31], [1.08, 0.56, 5.93]], "Zr": [[5.67, 7.95, 0.34], [1.11, 8.04, 6.32], [9.31, 0.85, 8.39], [9.03, 8.14, 9.19], [3.46, 7.04, 2.82], [2.96, 4.43, 10.13], [6.4, 4.66, 1.16], [9.27, 6.22, 6.62], [9.4, 5.11, 3.61], [4.79, 10.1, 5.0], [6.28, 8.95, 7.77], [7.91, 0.22, 5.62], [6.64, 5.28, 8.72], [1.9, 9.46, 0.81], [6.79, 3.13, 6.39], [6.71, 7.07, 3.56]]}}, "density": {"method": "The volume that VASP's r²SCAN+rVV10 gave after the learned potential's quench.", "known_error": "It was 4% from the measured density (root mean square) in 45 oxide glasses and dense films.", "g_per_cm3": 5.71}, "thermal_conductivity": {"method": "Calculated by the harmonic theory of Allen and Feldman, in r²SCAN+rVV10 without spin, by our plane-wave PAW DFT code. That relaxed the cell's atoms again at its volume, to 0.003 eV/Å, and found its force constants by perturbation theory, at 500 eV and Γ. They were interpolated to 4×4×4 wavevectors, with the long-ranged forces of the Born charges. A mode's diffusivity sums its couplings to the others by the heat flux, and we gave that sum's delta function a Gaussian's standard deviation of 1.2 meV, which is four spacings of the lower half of the modes. The modes have Bose–Einstein statistics, and the structure is frozen at every temperature. Anharmonicity, the long free paths of sound waves, any electrons' heat and a film's interfaces are left out.", "known_error": "It usually reads low, and it failed its check on films. For about 55 bulk oxide glasses at room temperature, it gave a median 0.8 of the measured value, and 0.65 to 1.1 for eight in ten. About a quarter of those were measured as diffusivities, which we multiplied by our own heat capacities. For 19 oxide and nitride films the median was 0.8 too, but that range was 0.5 to 1.6, and it predicted the changes between one laboratory's films no better than assuming none. In–Zn and In–Ga–Zn oxides read 0.45 to 0.75, and no oxide of Hf or Zr could be checked. Other temperatures are nearly unchecked, and the cold values can be much lower still, as Si₃N₄'s was at 100 K.", "at_300_k_w_per_m_k": 0.938, "along_x_y_and_z_at_300_k_w_per_m_k": [0.947, 0.917, 0.95], "by_temperature_w_per_m_k": {"100 K": 0.416, "150 K": 0.608, "200 K": 0.753, "250 K": 0.86, "300 K": 0.938, "400 K": 1.04, "500 K": 1.09, "600 K": 1.13}}, "dielectric_response": {"method": "Perturbation theory in r²SCAN+rVV10 by our DFT code, on a shifted 2×2×2 mesh, with the ions' part from the harmonic modes at Γ. One soft mode can dominate that part in a cell.", "known_error": "These weren't themselves checked against measurements. In 356 oxide cells both constants were a median 2% above those of a method in VASP, whose static constant erred by about 25% against measured oxides. That one was 1.6 to 1.8 times too high for five of nine films with much La or Zr, and only 0.4 to 0.6 of the four highest measured constants, those of Nb₂O₅, SrTa₂O₆, LaLuO₃ and a bismuth borate.", "electronic_dielectric_constant": 4.19, "static_dielectric_constant": 17.6, "mean_born_charges_e": {"Al": 3.07, "O": -2.38, "Ta": 5.98, "Zr": 5.05}}, "run_times": ["r²SCAN+rVV10 relaxation, perturbation theory with a field and Allen–Feldman sums in our DFT code (101 atoms): 539 s on 16 vCPUs (AMD EPYC)."]}